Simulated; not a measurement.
{"formula": "ZnV2O4", "space_group": "Cm", "property": "piezoelectric response", "method": {"name": "r²SCAN+U (U = 1 eV on V), from the Berry phases and stresses of strained cells, the Born charges and the vibrations at Γ, at 0 K", "program": "dft", "known_error": "In our tests of r²SCAN on three crystals like wurtzite, d₃₃ was 2 to 20% from the measured one, and a soft crystal's coefficients, or those whose electrons' and atoms' parts largely cancel, can be much further off; none of those tests was on a magnet."}, "notes": ["The remaining notes are on the crystal's structure and ground state.", "In our tests on oxides, the gap in r²SCAN with a U missed measured ones by 0.5 eV on average, and was about as often too wide as too narrow.", "r²SCAN+U can choose the wrong magnetic order, or give one to a crystal that really has none.", "With a U, an order of the d orbitals can distort a crystal far more than it really does."], "values": {"largest_longitudinal_e_C_per_m2": null, "largest_longitudinal_d_pC_per_N": null, "largest_shear_d_pC_per_N": null, "size_of_hydrostatic_d_pC_per_N": null, "largest_longitudinal_g_mV_m_per_N": null, "largest_thickness_coupling_k2_percent": null, "largest_shear_thickness_coupling_k2_percent": null, "largest_clamped_film_e31f_C_per_m2": null, "largest_harvesting_figure_GPa": null, "e_C_per_m2": null, "d_pC_per_N": null}, "structure": {"cell": {"a": 10.318, "b": 5.943, "c": 5.945, "beta": 124.68}, "sites": [["Zn", "2a", 0, 0, 0], ["Zn", "2a", 0.3756, 0, 0.1257], ["V", "2a", 0.376, 0, 0.6326], ["V", "2a", 0.7542, 0, 0.26], ["V", "4b", 0.1278, 0.2474, 0.6302], ["O", "2a", 0.13, 0, 0.8544], ["O", "2a", 0.1337, 0, 0.4024], ["O", "2a", 0.6232, 0, 0.8663], ["O", "2a", 0.6251, 0, 0.3994], ["O", "4b", 0.3646, 0.2336, 0.8563], ["O", "4b", 0.3857, 0.2376, 0.3961]], "relaxed_in": "r²SCAN+U (U = 1 eV on V)", "starting_structure": "a calculated one from the Materials Project"}, "ground_state": {"method": "r²SCAN+U", "program": "dft", "energy_above_hull_meV_per_atom": 73, "magnetic_order": "antiferromagnetic"}, "notes_on_the_results": {"notes": ["No reliable coefficients were found. The lowest vibration at Γ has a frequency of 37i cm⁻¹, which is within its error of zero, so the calculation can't tell whether the crystal would distort. That vibration's kinetic energy is 93% O.", "The remaining notes are on the crystal's structure and ground state.", "The crystal's structure is within 0.1 Å of space group R3m.", "The crystal's relaxation began in space group R3m with 14 atoms in the primitive cell, and didn't keep that symmetry.", "The crystal lies 73 meV per atom above another structure of this formula, one from the Materials Project in space group I4_1/a."]}, "run_times": {"this_property": ["r²SCAN+U finite-difference Γ-point phonons with their ground state (28 atoms, 81 k-points, spin-polarised): 51 min on 16 vCPUs (Intel Xeon).", "r²SCAN+U single point with Berry-phase polarisation, 51 runs (28 atoms, 7×7×7 k-mesh, spin-polarised): 68 s to 11 min each on 16 vCPUs, summing to 4.9 h.", "HSE06 single point (28 atoms, 30 k-points, spin-polarised): 14 min on 16 vCPUs (Intel Xeon).", "HSE06 DFPT permittivity and Born charges with their ground state (28 atoms, 30 k-points, further k-points of its own for the field's response, spin-polarised): 12 min on 32 vCPUs (Intel Xeon).", "r²SCAN+U finite-difference Γ-point phonons with their ground state, unfinished (28 atoms, 288 k-points, spin-polarised): 10 h on 16 vCPUs (Intel Xeon).", "Together these used 262 vCPU-hours."]}}